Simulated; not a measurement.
{"material": "amorphous Mg₀.₇Hf₀.₃O₁.₃ on SiGe", "family": "amorphous insulators on silicon, germanium and other cubic channels", "design": {"channel": "SiGe", "host": "Mg", "guest": "Hf", "share": 0.3, "nitrogen": 0}, "what": "band alignment of amorphous Mg₀.₇Hf₀.₃O₁.₃ and SiGe(001), as the mean of 10 stacks", "method": "A stack is periodic, with two abrupt interfaces on SiGe(001), and has no native oxide, interlayer, hydrogen or fixed charge. The insulator has just enough extra anions to take the electrons of the faces' cut bonds. The channel is an unstrained, ordered cell of eight atoms, and not a random alloy. The insulator was melted and quenched between the faces by the learned potential PET-MAD, with every mass set to 25 u, under restraints that keep the channel whole, its back bonds free of anions, the anions apart and the film unpolarised. Then r²SCAN relaxed it for up to about eight steps at one k-point, with the channel's inner planes held, and lined up the two sides by the potentials at their atoms. The insulator's edges are medians over 6 cells of the glass alone, which PET-MAD quenched and r²SCAN relaxed. They are from PBE0 with 1/ε∞ of exact exchange, in one snapshot of PET-MAD's zero-point and 300 K vibrations. The channel's edges are HSE06's at r²SCAN's lattice, with the valence edge raised as spin–orbit coupling raises r²SCAN's. The code is our DFT code, but for the channel's lattice and spin–orbit shift and the glass's ε∞, which are VASP's. The optical permittivity is from r²SCAN in VASP.", "check_against_measurements": {"summary": "This method failed its check, against internal photoemission from one group on 12 channels and photoemission from seven groups on silicon. Between channels, a change in the insulator's conduction edge over the channel's valence edge was 0.68 eV off (root mean square), where 0.5 was allowed and predicting no change gives 0.70. A change of insulator was 0.69 eV off for electrons, against 0.64, and 0.87 for holes, against 0.92. Without silica, both were about twice as far off as predicting no change. Against internal photoemission, the conduction edges of insulators other than silica lay 0.5 eV too low on silicon, on average, and 0.5 eV too high on germanium. Barriers for holes were 0.7 eV too high on average, and Al₂O₃'s and HfO₂'s on silicon 0.9 to 2.3 eV too high. Nine of the alloy channels weren't compared, SiGe among them. The channel's gap, which the barrier for electrons subtracts, is unchecked, as are the density, the permittivity and the bonds.", "properties": {}}, "caveats": ["The potential feels no long-range field, and it sets where the ions near the interface end up, and so the interface's dipole. Melting eight pairs again in r²SCAN moved their mean barriers by up to 0.7 eV, and the standard errors leave that out.", "A stack has a gap if r²SCAN gives it over 0.3 eV at its one k-point. The others are averaged in, and the mean is unsound if they are the majority.", "By our own rule, a cell is partly crystallised if its cations' strongest Bragg peak is over half a perfect crystal's. Glassy ones have 0.15 to 0.4 of it, and some lie between.", "The hybrid's gaps of these glasses can miss those of real films by about 2 eV either way. Silica's is 9.9 eV against a measured 8.9 (Afanas'ev and Stesmans, 2000)."], "percent_of_stacks_with_a_gap": 90.0, "channel_gap_ev": 0.881, "values": {"electron_barrier_ev": 1.833, "hole_barrier_ev": 3.284, "insulator_gap_ev": 5.998, "density_g_cm3": 5.459, "optical_permittivity": 3.3}, "standard_errors_of_sampling": {"electron_barrier_ev": 0.148, "hole_barrier_ev": 0.152, "insulator_gap_ev": 0.057, "density_g_cm3": 0.02, "optical_permittivity": 0.01}, "standard_deviation_between_stacks_ev": 0.45, "with_the_glass_edges_from": {"r2scan": {"electron_barrier_ev": 1.217, "hole_barrier_ev": 1.956}, "hse06": {"electron_barrier_ev": 1.434, "hole_barrier_ev": 2.721}, "dielectric_dependent_pbe0_at_rest": {"electron_barrier_ev": 1.928, "hole_barrier_ev": 3.453}}, "partly_crystallised_but_counted_with_the_rest": {"stacks": "0 of 10", "cells_of_the_glass": "0 of 6"}, "definitions": "The barrier for holes is the channel's valence edge less the insulator's, and that for electrons is the insulator's conduction edge less the channel's. By our own rule, the glass's valence edge passes over one filled level for every 20 anions, which in oxides usually puts it 0.2 to 0.7 eV under the highest, and with nitrogen can put it further. Its conduction edge passes over up to as many empty levels that are spread over fewer than ten atoms.", "run_times": ["r²SCAN and HSE06 on the channel's crystal in our DFT code (8 atoms): 40 s on 16 vCPUs (AMD EPYC).", "melt, quench and vibrations of the glass with PET-MAD, 6 runs (115 atoms): 2,476 to 5,601 s each on 4 vCPUs (AMD EPYC).", "r²SCAN relaxation of the glass in our DFT code, 6 runs (115 atoms): 113 to 581 s each on 16 vCPUs (AMD EPYC, Intel Xeon).", "levels of the glass in our DFT code, once with HSE06 and twice with dielectric-dependent PBE0, 6 runs (115 atoms): 352 to 670 s each on 16 vCPUs (AMD EPYC, Intel Xeon).", "melt and quench of the insulator on the channel with PET-MAD, 10 runs (242 atoms): 709 to 1,594 s each on 16 vCPUs (AMD EPYC, Intel Xeon).", "r²SCAN relaxation of the stack in our DFT code, 10 runs (242 atoms): 151 to 756 s each on 16 vCPUs (AMD EPYC, Intel Xeon)."]}